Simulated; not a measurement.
{"formula": "BaPbCd2F8", "space_group": "I-4m2", "property": "effective masses", "method": {"name": "r²SCAN without spin–orbit coupling or phonons, as the bare bands' conductivity masses, averaged over each edge's carriers at 300 K", "program": "The DFT code and BoltzTraP2 26.3.1", "known_error": "In our tests against HSE06 with spin–orbit coupling, r²SCAN's mean masses were 8% off for the electrons of 12 semiconductors and 13% off for the holes of nine, which were mostly too light."}, "notes": ["A carrier's mass is the harmonic mean over directions.", "The distance to the next band is the least at one k-point, among the states within 0.1 eV of the edge.", "Spin–orbit coupling on its heavy atoms can change the masses markedly.", "Values are capped at 50 mₑ. A heavier mass is only rough, and the interpolation's noise can make it far too light.", "Coordinates of k are in the reciprocal axes of the conventional cell.", "The remaining notes are on the crystal's structure and ground state.", "Without spin–orbit coupling, the gap in r²SCAN of a halide of Tl or Pb is typically about 10% too narrow."], "structure": {"cell": {"a": 5.772, "c": 11.221}, "sites": [["Ba", "2a", 0, 0, 0], ["Pb", "2c", 0, 0.5, 0.25], ["Cd", "2b", 0, 0, 0.5], ["Cd", "2d", 0, 0.5, 0.75], ["F", "16j", 0.2228, 0.2437, 0.6278]], "relaxed_in": "r²SCAN", "starting_structure": "a calculated one from the Alexandria database"}, "values": {"electron_mass_mₑ": 2.6, "electron_masses_by_direction_mₑ": {"in the ab plane": 2.9, "along c": 2.2}, "electron_density_of_states_mass_mₑ": 3.0, "effective_density_of_conduction_states_at_300_K_per_cm3": 1.3e+20, "conduction_bottom_at": "Γ", "distance_to_the_next_conduction_band_eV": 1.48, "hole_mass_mₑ": 2.5, "hole_masses_by_direction_mₑ": {"in the ab plane": 1.7, "along c": "over 50"}, "hole_density_of_states_mass_mₑ": 5.1, "effective_density_of_valence_states_at_300_K_per_cm3": 2.9e+20, "valence_top_at": "zone-boundary point k = (0.5, 0.5, 0.5)", "distance_to_the_next_valence_band_eV": 1.44}, "ground_state": {"method": "r²SCAN", "program": "dft", "energy_above_hull_meV_per_atom": 45, "magnetic_order": "none"}, "notes_on_the_results": {"notes": ["Holes, whose edge lies at the zone-boundary point k = (0.5, 0.5, 0.5): 1.69 mₑ in the ab plane and 240 along c, with a harmonic mean of 2.53. Their density-of-states mass, with all bands and valleys, is 5.11 mₑ. At the edge's own wavevector, the next band lies 1.60 eV lower. Among the states within 0.1 eV of the edge, that vertical distance falls to about 1.44 eV."]}, "run_times": {"this_property": ["r²SCAN single point with band energies (12 atoms, 75 k-points, bands at 30 k-points): 26 s on 4 vCPUs (Intel Xeon).", "r²SCAN single point with band energies, 4 runs (12 atoms, 75 k-points): from 20 s (bands at 131 k-points) to 29 s (bands at 184 k-points) on 16 vCPUs (Intel Xeon), summing to 99 s.", "BoltzTraP2, band interpolation and Boltzmann transport (12 atoms, 2 bands, 305 irreducible k-points): 2 s on 4 vCPUs (AMD EPYC).", "Together these used 28 vCPU-minutes."]}}